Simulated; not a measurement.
{"material": "CoSi₂ on α-Ga₂O₃(0001)", "family": "contacts to zinc oxide and gallium oxide", "design": {"semiconductor": "alpha-Ga2O3", "face": "(0001)", "contact": "CoSi2"}, "name": "CoSi₂ on α-Ga₂O₃(0001)", "semiconductor": "alpha-Ga2O3", "semiconductor_face": "(0001)", "contact": "CoSi2", "contact_structure": "fluorite type", "contact_space_group": "Fm-3m", "spin": "none, so any magnetic order is left out", "terminating_element": null, "segregated_element": null, "method": "Periodic cells of alternating semiconductor and contact, each with two interfaces and its own orientation of the contact, which takes the strain. The learned potential PET-MAD chose each cell's endings and arrangement. Our DFT code then relaxed all but the semiconductor's middle in r²SCAN (PAW, 480 eV). A barrier joins r²SCAN's Fermi level to the bulk's HSE06 band edges through the electrostatic potential in that middle, with spin–orbit coupling in the valence edge. It and the interface energy are means of the cell's two interfaces. The interface energy is against the bulk semiconductor and the strained contact, whose strain energy is the learned potential's, at the chemical potentials given, which are in the middle of any range that is left free, and against the pure element for any added atoms. That with no reservoir has each cell at the potentials that favour it least, of those that the two crystals allow. A relaxation has settled once its forces are under 0.12 eV/Å and the next step promises under 0.03 eV, or once they are under 0.35 eV/Å and two steps have gained under 0.03 eV.", "check_against_measurements": {"summary": "This method failed its comparison with measurements on such contacts. Against published electron barriers of 28 contacts on ZnO and β-Ga₂O₃, it was 0.57 eV off (root mean square), and 0.28 eV too low on average. The difference between two contacts was 0.75 eV off, which is worse than the 0.25 eV of predicting none, as it makes barriers vary with the metal far more than measured ones do. Compounds and interface energies are unchecked. That comparison came before the search was made to favour stoichiometric faces, and a rerun of most of its cases was still worse than predicting none. The calculated gaps of ZnO and β-Ga₂O₃ are only 2.50 and 4.19 eV, against a measured 3.35 (as quoted in Allen's thesis, University of Canterbury, 2008) and 4.88 (as quoted by Mock et al., Physical Review B 96, 245205, 2017), so hole barriers are probably too low. So these values are this method's, and aren't known to be a real contact's.", "properties": {}}, "notes": ["every interface is clean and at 0 K; the search lets the outer 3 to 4 Å of each crystal mix, which for a reactive metal can take up most or all of the contact, as that may be only 11 Å thick", "the search is short and can miss the lowest arrangement, and the barriers have no image lowering or band bending", "the k-mesh is shifted to leave out the zone's centre, so states at a band's very edge aren't sampled; a negative barrier means that the Fermi level lies in the band, and its size is rough", "VASP supplied the band edges' small steps from the k-mesh to the true extrema, and the spin–orbit shift", "in choosing the cells, any more or less O than a stoichiometric face has was priced at whichever end of the semiconductor's range of chemical potentials favours it least"], "caution": "Some of these results are doubtful; see the notes after them.", "electron_barrier_eV": 0.99, "hole_barrier_eV": 3.63, "hse06_band_gap_eV": 4.62, "interface_energy_J_per_m2": -0.73, "interface_energy_with_no_reservoir_J_per_m2": 1.5, "values_are": "means over the cells", "cells_without_a_result": 0, "barrier_standard_error_eV": 0.27, "barrier_standard_error_is": "from the 0.27 eV by which such a contact's cells usually scatter", "chemical_potentials_against_the_elements_eV": {"Ga": -2.59, "O": -1.72, "Co": -0.62, "Si": -0.31}, "cells": [{"contact_face": "(100)", "contact_strains_percent": [-2.5, -6.2], "area_angstrom2": 64.5, "formula": "Co20Ga54O90Si48", "electron_barrier_eV": 0.99, "hole_barrier_eV": 3.63, "interface_energy_J_per_m2": -0.73, "k_mesh": [6, 2, 1], "largest_force_eV_per_angstrom": 0.086, "relaxation_settled": true, "thickest_mixed_layer_angstrom": 0.0, "contact_atoms": 68, "contact_atoms_over_3.6_angstrom_from_the_semiconductors": 40, "structure_from_the_learned_potential": {"lattice_angstrom": [[4.984, 0.0, 0.0], [-2.492, 12.95, 0.0], [-1.824, 5.302, 34.667]], "species": ["Si", "Si", "Si", "Si", "Si", "Si", "Si", "Si", "Si", "Si", "Co", "Co", "Co", "Co", "Co", "Si", "Si", "Si", "Si", "Si", "Si", "Si", "Si", "Si", "O", "O", "O", "O", "O", "O", "O", "O", "O", "Ga", "Ga", "Ga", "Ga", "Ga", "Ga", "O", "O", "O", "O", "O", "O", "O", "O", "O", "Ga", "Ga", "Ga", "Ga", "Ga", "Ga", "O", "O", "O", "O", "O", "O", "O", "O", "O", "Ga", "Ga", "Ga", "Ga", "Ga", "Ga", "O", "O", "O", "O", "O", "O", "O", "O", "O", "Ga", "Ga", "Ga", "Ga", "Ga", "Ga", "O", "O", "O", "O", "O", "O", "O", "O", "O", "Ga", "Ga", "Ga", "Ga", "Ga", "Ga", "O", "O", "O", "O", "O", "O", "O", "O", "O", "Ga", "Ga", "Ga", "Ga", "Ga", "Ga", "O", "O", "O", "O", "O", "O", "O", "O", "O", "Ga", "Ga", "Ga", "Ga", "Ga", "Ga", "O", "O", "O", "O", "O", "O", "O", "O", "O", "Ga", "Ga", "Ga", "Ga", "Ga", "Ga", "O", "O", "O", "O", "O", "O", "O", "O", "O", "Ga", "Ga", "Ga", "Ga", "Ga", "Ga", "O", "O", "O", "O", "O", "O", "O", "O", "O", "Si", "Si", "Si", "Si", "Si", "Si", "Si", "Si", "Si", "Co", "Co", "Co", "Co", "Co", "Si", "Si", "Si", "Si", "Si", "Si", "Si", "Si", "Si", "Si", "Co", "Co", "Co", "Co", "Co", "Si", "Si", "Si", "Si", "Si", "Si", "Si", "Si", "Si", "Si", "Co", "Co", "Co", "Co", "Co"], "cartesian_positions_angstrom": [[-1.607, 10.252, -15.829], [-1.591, 12.808, -15.81], [0.886, 12.775, -15.672], [0.897, 10.284, -15.694], [0.957, 2.403, -15.621], [3.45, 2.386, -15.567], [3.396, 5.056, -15.593], [0.897, 5.049, -15.554], [3.411, 7.694, -15.59], [0.928, 7.716, -15.508], [-0.498, 11.504, -14.296], [4.708, 0.939, -14.171], [2.234, 9.188, -14.154], [2.202, 3.713, -14.108], [-0.355, 6.393, -14.084], [1.056, 2.172, -12.957], [0.569, 4.654, -12.906], [3.71, 2.695, -12.896], [0.798, 12.685, -12.926], [0.605, 10.063, -12.871], [-2.087, 11.489, -12.867], [1.165, 7.441, -12.833], [3.03, 5.537, -12.794], [-1.293, 8.224, -12.797], [1.044, 1.808, -11.352], [0.581, 12.865, -11.305], [-1.673, 11.339, -11.29], [0.695, 4.479, -11.267], [3.578, 2.705, -11.25], [0.782, 10.176, -11.22], [0.959, 7.244, -11.186], [3.303, 8.439, -11.192], [3.26, 5.73, -11.168], [2.55, 1.435, -10.262], [2.462, 9.988, -10.273], [-0.033, 5.836, -10.227], [-0.029, 11.492, -9.944], [0.049, 2.92, -9.924], [2.475, 7.16, -9.884], [1.732, 0.104, -9.039], [4.066, 1.453, -9.017], [1.743, 2.771, -9.0], [1.688, 11.377, -9.009], [-0.983, 10.084, -9.005], [-0.728, 4.418, -8.968], [1.735, 8.725, -8.973], [-0.802, 7.068, -8.955], [1.518, 5.784, -8.944], [2.489, 12.934, -8.19], [2.513, 4.322, -8.157], [-0.016, 8.643, -8.152], [2.493, 1.442, -7.505], [2.478, 10.079, -7.515], [0.016, 5.745, -7.476], [0.98, 12.944, -6.759], [0.754, 1.305, -6.754], [-1.737, 11.648, -6.76], [3.258, 3.006, -6.743], [0.742, 9.945, -6.745], [-1.516, 8.639, -6.742], [0.755, 7.333, -6.729], [0.997, 4.303, -6.726], [3.251, 5.623, -6.729], [2.494, 7.198, -5.897], [-0.004, 11.515, -5.903], [0.004, 2.87, -5.899], [2.493, 4.315, -5.297], [-0.0, 8.635, -5.299], [4.984, -0.001, -5.315], [-0.752, 4.187, -4.496], [1.732, 5.887, -4.496], [-0.979, 7.193, -4.497], [1.739, 8.509, -4.497], [-0.761, 10.206, -4.5], [1.515, 11.507, -4.506], [-0.753, 12.823, -4.505], [4.225, 1.565, -4.503], [1.515, 2.87, -4.497], [0.0, 5.755, -3.657], [2.492, 10.072, -3.657], [2.492, 1.439, -3.657], [2.492, 7.194, -3.064], [0.0, 11.511, -3.064], [0.0, 2.878, -3.064], [3.249, 8.761, -2.24], [0.757, 7.066, -2.24], [3.471, 5.755, -2.24], [3.249, 0.128, -2.24], [-1.736, 11.382, -2.24], [0.979, 10.072, -2.24], [0.757, 4.445, -2.24], [3.249, 2.75, -2.24], [0.979, 1.439, -2.24], [0.0, 8.633, -1.417], [0.0, 0.0, -1.417], [2.492, 4.316, -1.417], [0.0, 5.755, -0.823], [2.492, 10.072, -0.823], [2.492, 1.439, -0.823], [1.736, 5.627, 0.0], [-0.757, 7.322, 0.0], [1.513, 8.633, 0.0], [-0.757, 9.944, 0.0], [1.736, 11.639, 0.0], [-0.979, 12.95, 0.0], [4.228, 1.311, 0.0], [1.736, 3.006, 0.0], [4.005, 4.316, 0.0], [2.492, 7.194, 0.823], [0.0, 11.511, 0.823], [0.0, 2.878, 0.823], [0.0, 8.633, 1.417], [2.492, 12.95, 1.417], [2.492, 4.316, 1.417], [0.757, 10.2, 2.24], [3.249, 8.505, 2.24], [0.979, 7.194, 2.24], [0.757, 1.567, 2.24], [0.757, 12.821, 2.24], [-1.513, 11.511, 2.24], [3.249, 5.884, 2.24], [0.757, 4.188, 2.24], [3.471, 2.878, 2.24], [2.492, 10.072, 3.064], [2.492, 1.439, 3.064], [0.0, 5.755, 3.064], [2.492, 7.194, 3.657], [0.0, 11.511, 3.657], [0.0, 2.878, 3.657], [-0.763, 7.058, 4.482], [1.731, 8.769, 4.488], [-0.987, 10.081, 4.498], [1.738, 11.39, 4.509], [1.758, 0.124, 4.515], [4.011, 1.433, 4.516], [1.739, 2.737, 4.492], [-0.756, 4.448, 4.493], [1.502, 5.761, 4.481], [-0.012, 8.624, 5.228], [2.518, 12.953, 5.302], [2.481, 4.322, 5.246], [2.474, 10.084, 5.915], [2.514, 1.44, 5.933], [-0.01, 5.743, 5.916], [1.004, 4.296, 6.708], [3.322, 3.008, 6.724], [3.233, 5.673, 6.727], [-1.577, 8.614, 6.718], [0.75, 7.303, 6.725], [0.767, 1.323, 6.745], [0.744, 9.988, 6.75], [-1.743, 11.644, 6.766], [0.982, 12.929, 6.822], [0.064, 2.9, 7.65], [-0.033, 11.529, 7.633], [2.443, 7.169, 7.685], [-0.069, 8.645, 7.954], [2.573, 4.273, 7.999], [4.982, 0.029, 8.118], [-0.72, 4.373, 8.917], [1.609, 2.887, 8.95], [4.285, 1.644, 8.97], [-0.671, 10.213, 8.933], [1.486, 8.326, 8.993], [-0.769, 12.871, 8.951], [-1.084, 7.426, 9.023], [1.87, 5.666, 9.044], [1.755, 11.588, 9.236], [-0.48, 4.592, 10.538], [3.915, 1.84, 10.594], [1.415, 2.797, 10.604], [2.065, 0.293, 10.511], [-0.598, 10.118, 10.575], [1.713, 10.998, 10.756], [1.297, 8.253, 10.637], [-1.152, 7.587, 10.674], [1.902, 5.481, 10.681], [2.811, 9.301, 11.866], [2.928, 3.809, 11.87], [0.362, 6.507, 11.868], [0.521, 1.083, 11.979], [0.069, 11.727, 12.03], [1.632, 5.16, 13.34], [1.59, 7.835, 13.353], [1.657, 2.535, 13.366], [-0.903, 7.834, 13.332], [-0.864, 5.175, 13.343], [4.053, -0.03, 13.356], [4.15, 2.51, 13.336], [-0.989, 10.377, 13.541], [1.489, 10.413, 13.406], [1.547, -0.032, 13.653], [-2.277, 11.616, 14.912], [0.33, 9.078, 14.822], [0.366, 3.853, 14.724], [2.898, 1.27, 14.832], [2.863, 6.526, 14.705], [-0.897, 7.769, 16.228], [1.596, 5.207, 16.082], [1.576, -0.02, 16.215], [1.535, 10.336, 16.367], [4.111, 2.59, 16.2], [-0.947, 10.348, 16.278], [1.612, 7.776, 16.18], [1.596, 2.568, 16.153], [4.052, -0.011, 16.334], [-0.888, 5.189, 16.125], [0.274, 11.676, 17.731], [2.834, 9.014, 17.711], [2.79, 3.914, 17.497], [0.384, 1.272, 17.63], [0.388, 6.477, 17.589]]}, "structure_relaxed_in_r2scan": {"lattice_angstrom": [[4.984, 0.0, 0.0], [-2.492, 12.95, 0.0], [-1.794, 5.303, 34.551]], "species": ["Si", "Si", "Si", "Si", "Si", "Si", "Si", "Si", "Si", "Si", "Co", "Co", "Co", "Co", "Co", "Si", "Si", "Si", "Si", "Si", "Si", "Si", "Si", "Si", "O", "O", "O", "O", "O", "O", "O", "O", "O", "Ga", "Ga", "Ga", "Ga", "Ga", "Ga", "O", "O", "O", "O", "O", "O", "O", "O", "O", "Ga", "Ga", "Ga", "Ga", "Ga", "Ga", "O", "O", "O", "O", "O", "O", "O", "O", "O", "Ga", "Ga", "Ga", "Ga", "Ga", "Ga", "O", "O", "O", "O", "O", "O", "O", "O", "O", "Ga", "Ga", "Ga", "Ga", "Ga", "Ga", "O", "O", "O", "O", "O", "O", "O", "O", "O", "Ga", "Ga", "Ga", "Ga", "Ga", "Ga", "O", "O", "O", "O", "O", "O", "O", "O", "O", "Ga", "Ga", "Ga", "Ga", "Ga", "Ga", "O", "O", "O", "O", "O", "O", "O", "O", "O", "Ga", "Ga", "Ga", "Ga", "Ga", "Ga", "O", "O", "O", "O", "O", "O", "O", "O", "O", "Ga", "Ga", "Ga", "Ga", "Ga", "Ga", "O", "O", "O", "O", "O", "O", "O", "O", "O", "Ga", "Ga", "Ga", "Ga", "Ga", "Ga", "O", "O", "O", "O", "O", "O", "O", "O", "O", "Si", "Si", "Si", "Si", "Si", "Si", "Si", "Si", "Si", "Co", "Co", "Co", "Co", "Co", "Si", "Si", "Si", "Si", "Si", "Si", "Si", "Si", "Si", "Si", "Co", "Co", "Co", "Co", "Co", "Si", "Si", "Si", "Si", "Si", "Si", "Si", "Si", "Si", "Si", "Co", "Co", "Co", "Co", "Co"], "cartesian_positions_angstrom": [[-1.639, 10.26, -15.775], [-1.634, 12.805, -15.774], [0.865, 12.779, -15.649], [0.867, 10.283, -15.632], [0.939, 2.394, -15.559], [3.436, 2.374, -15.52], [3.411, 5.039, -15.508], [0.905, 5.02, -15.497], [3.416, 7.685, -15.498], [0.935, 7.698, -15.485], [-0.54, 11.541, -14.231], [4.689, 0.902, -14.106], [2.232, 9.218, -14.064], [2.197, 3.677, -14.032], [-0.318, 6.384, -14.012], [1.048, 2.124, -12.912], [0.581, 4.552, -12.83], [3.743, 2.686, -12.851], [0.789, 12.671, -12.87], [0.588, 10.128, -12.837], [-2.126, 11.47, -12.819], [0.998, 7.689, -12.822], [3.225, 5.3, -12.798], [-1.293, 8.264, -12.764], [1.034, 1.767, -11.295], [0.579, 12.857, -11.24], [-1.7, 11.36, -11.225], [0.762, 4.441, -11.173], [3.572, 2.709, -11.193], [0.752, 10.176, -11.161], [1.018, 7.214, -11.212], [3.303, 8.454, -11.144], [3.28, 5.726, -11.188], [2.555, 1.434, -10.232], [2.441, 9.99, -10.253], [-0.01, 5.843, -10.244], [-0.049, 11.491, -9.928], [0.061, 2.927, -9.914], [2.491, 7.16, -9.9], [1.734, 0.104, -8.987], [4.063, 1.459, -8.965], [1.743, 2.766, -8.953], [1.672, 11.371, -8.951], [-0.999, 10.087, -8.959], [-0.72, 4.427, -8.936], [1.732, 8.717, -8.95], [-0.786, 7.066, -8.957], [1.532, 5.799, -8.929], [2.485, 12.931, -8.178], [2.517, 4.328, -8.16], [-0.016, 8.644, -8.154], [2.492, 1.444, -7.497], [2.479, 10.08, -7.511], [0.015, 5.743, -7.492], [0.978, 12.953, -6.721], [0.758, 1.305, -6.717], [-1.742, 11.645, -6.721], [3.256, 3.007, -6.713], [0.746, 9.939, -6.715], [-1.517, 8.636, -6.722], [0.746, 7.327, -6.712], [0.997, 4.312, -6.705], [3.255, 5.626, -6.712], [2.49, 7.196, -5.9], [-0.004, 11.514, -5.901], [0.006, 2.873, -5.898], [2.496, 4.315, -5.302], [-0.002, 8.634, -5.303], [4.984, 0.001, -5.31], [-0.753, 4.188, -4.478], [1.736, 5.885, -4.48], [-0.98, 7.196, -4.479], [1.735, 8.506, -4.481], [-0.759, 10.202, -4.482], [1.513, 11.51, -4.483], [-0.757, 12.82, -4.48], [4.229, 1.565, -4.479], [1.515, 2.876, -4.478], [0.0, 5.755, -3.657], [2.492, 10.072, -3.657], [2.492, 1.439, -3.657], [2.492, 7.194, -3.064], [0.0, 11.511, -3.064], [0.0, 2.878, -3.064], [3.249, 8.761, -2.24], [0.757, 7.066, -2.24], [3.471, 5.755, -2.24], [3.249, 0.128, -2.24], [-1.736, 11.382, -2.24], [0.979, 10.072, -2.24], [0.757, 4.445, -2.24], [3.249, 2.75, -2.24], [0.979, 1.439, -2.24], [0.0, 8.633, -1.417], [0.0, 0.0, -1.417], [2.492, 4.316, -1.417], [0.0, 5.755, -0.823], [2.492, 10.072, -0.823], [2.492, 1.439, -0.823], [1.736, 5.627, 0.0], [-0.757, 7.322, 0.0], [1.513, 8.633, 0.0], [-0.757, 9.944, 0.0], [1.736, 11.639, 0.0], [-0.979, 12.95, 0.0], [4.228, 1.311, 0.0], [1.736, 3.006, 0.0], [4.005, 4.316, 0.0], [2.492, 7.194, 0.823], [0.0, 11.511, 0.823], [0.0, 2.878, 0.823], [0.0, 8.633, 1.417], [2.492, 12.95, 1.417], [2.492, 4.316, 1.417], [0.757, 10.2, 2.24], [3.249, 8.505, 2.24], [0.979, 7.194, 2.24], [0.757, 1.567, 2.24], [0.757, 12.821, 2.24], [-1.513, 11.511, 2.24], [3.249, 5.884, 2.24], [0.757, 4.188, 2.24], [3.471, 2.878, 2.24], [2.492, 10.072, 3.064], [2.492, 1.439, 3.064], [0.0, 5.755, 3.064], [2.492, 7.194, 3.657], [0.0, 11.511, 3.657], [0.0, 2.878, 3.657], [-0.759, 7.063, 4.464], [1.731, 8.767, 4.468], [-0.985, 10.073, 4.473], [1.74, 11.389, 4.484], [1.753, 0.128, 4.491], [4.006, 1.43, 4.489], [1.74, 2.741, 4.469], [-0.76, 4.452, 4.475], [1.504, 5.757, 4.46], [-0.005, 8.626, 5.234], [2.512, 12.951, 5.299], [2.479, 4.322, 5.245], [2.485, 10.085, 5.917], [2.508, 1.434, 5.931], [-0.016, 5.749, 5.92], [0.994, 4.299, 6.685], [3.311, 3.009, 6.689], [3.222, 5.679, 6.709], [-1.567, 8.61, 6.699], [0.754, 7.302, 6.709], [0.752, 1.327, 6.713], [0.744, 9.98, 6.709], [-1.724, 11.648, 6.727], [0.985, 12.925, 6.782], [0.047, 2.898, 7.641], [-0.017, 11.522, 7.636], [2.449, 7.172, 7.697], [-0.063, 8.653, 7.948], [2.555, 4.268, 7.983], [4.977, 0.033, 8.101], [-0.737, 4.343, 8.862], [1.592, 2.868, 8.901], [4.253, 1.626, 8.949], [-0.669, 10.22, 8.91], [1.511, 8.345, 8.948], [-0.762, 12.884, 8.894], [-1.075, 7.421, 9.012], [1.898, 5.663, 9.056], [1.751, 11.555, 9.134], [-0.511, 4.549, 10.499], [3.896, 1.9, 10.592], [1.377, 2.752, 10.571], [2.066, 0.316, 10.449], [-0.548, 10.162, 10.574], [1.776, 10.997, 10.692], [1.301, 8.288, 10.604], [-1.022, 7.721, 10.65], [1.759, 5.301, 10.663], [2.822, 9.294, 11.796], [2.919, 3.749, 11.8], [0.352, 6.481, 11.8], [0.489, 0.993, 11.906], [0.194, 11.83, 11.971], [1.624, 5.153, 13.267], [1.586, 7.823, 13.277], [1.626, 2.522, 13.32], [-0.905, 7.812, 13.272], [-0.874, 5.155, 13.274], [4.089, -0.043, 13.468], [4.129, 2.482, 13.303], [-0.922, 10.374, 13.414], [1.557, 10.405, 13.367], [1.581, -0.044, 13.608], [-2.174, 11.576, 14.856], [0.35, 9.072, 14.74], [0.357, 3.856, 14.663], [2.863, 1.273, 14.808], [2.848, 6.507, 14.626], [-0.893, 7.76, 16.13], [1.586, 5.201, 16.032], [1.603, -0.045, 16.228], [1.582, 10.312, 16.284], [4.101, 2.588, 16.135], [-0.893, 10.322, 16.254], [1.613, 7.765, 16.117], [1.58, 2.572, 16.112], [4.087, -0.035, 16.24], [-0.894, 5.192, 16.049], [0.347, 11.648, 17.702], [2.853, 8.997, 17.648], [2.796, 3.909, 17.426], [0.369, 1.272, 17.581], [0.374, 6.478, 17.536]]}}], "notes_on_the_results": {"notes": ["in cell 1 the two interfaces together hold much more O than the semiconductor's formula gives, as the search could add and remove atoms; a real contact with less O to draw on could have another barrier", "a negative interface energy may mean that the two crystals gain by reacting, or may come from where a free chemical potential was put in its range. The barrier is that of the arrangements found, and another search could give a different one", "the search could add or remove atoms at the chemical potentials given, as if from a reservoir, and the interface energy includes what that gained; had the two crystals been their only source, with pure elements left over, the same cells would give 1.50 J/m², or less if those elements reacted in turn"]}, "run_times": ["structure search with the learned potential PET-MAD (212 atoms): 1,417 s on 16 vCPUs (AMD EPYC).", "r²SCAN relaxation in our DFT code (212 atoms): 1,303 s on 16 vCPUs (Intel Xeon).", "r²SCAN single point in our DFT code (212 atoms): 1,071 s on 16 vCPUs (Intel Xeon)."]}